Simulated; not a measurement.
{"formula": "TlNiInCl6", "space_group": "P312", "property": "band gap", "method": {"name": "HSE06, without phonons or spin–orbit coupling, but for the values that name the coupling", "program": "dft", "known_error": "In our tests on 44 magnetic insulators of 3d metals, HSE06 missed the measured gap, mostly an edge of absorption, by 0.7 eV on average, and was usually too wide."}, "notes": ["Whether the gap is direct is judged in the zone of the magnetic cell, which is twice as large as the crystal's primitive cell and folds its bands.", "Excitations within a partly filled d shell can absorb light far below this gap.", "That is with the moments along c, and is only an estimate, since a magnet's band edges may be other states in the two methods.", "The remaining notes are on the crystal's structure and ground state.", "r²SCAN+U+rVV10 can choose the wrong magnetic order, or give one to a crystal that really has none."], "structure": {"cell": {"a": 6.38, "c": 7.031}, "sites": [["Tl", "1a", 0, 0, 0], ["Ni", "1d", "1/3", "2/3", 0.5], ["In", "1f", "2/3", "1/3", 0.5], ["Cl", "6l", 0.013, 0.3733, 0.7004]], "relaxed_in": "r²SCAN+U+rVV10 (U = 2.4 eV on Ni)", "starting_structure": "a calculated one from the Alexandria database"}, "values": {"band_gap_eV": 3.82, "gap_type": "indirect", "least_direct_gap_eV": 3.9, "band_gap_with_spin_orbit_eV": 3.78, "sizes_of_the_largest_moments_within_atomic_spheres_μB": {"Ni": 1.69}}, "ground_state": {"method": "r²SCAN+U+rVV10", "program": "dft", "energy_above_hull_meV_per_atom": 28, "band_gap_eV": 2.96, "band_gap_with_spin_orbit_eV": 2.93, "magnetic_order": "antiferromagnetic"}, "notes_on_the_results": {"notes": ["The gap with spin–orbit coupling is HSE06's, less the 0.04 eV that the coupling takes from the gap in r²SCAN+U+rVV10 on this structure."]}, "run_times": {"this_property": ["HSE06 single point with band energies (18 atoms, 18 k-points, bands at 7 k-points, spin-polarised): 2.6 min on 16 vCPUs (Intel Xeon)."]}}